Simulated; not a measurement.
{"material": "amorphous SiO₂/largely crystalline HfO₂ with an oxide layer of 75% Ac and 25% Ga", "family": "dipole layers between amorphous silica and largely crystalline hafnia", "design": {"dopant": "Ac", "codopant": "Ga", "share": 25}, "added_cations_1e14_per_cm2": {"Ac": 5.44, "Ga": 1.81}, "method": "Learned potentials made this structure. NEP89 quenched the two films, and PET-MAD relaxed them, and then, with every mass set to 25 u, melted the middle of the stack at 5000 K, held it at 3200 K for 4.5 ps, cooled it to 1400 K in 9 ps and then to 100 K, and relaxed it. r²SCAN at 500 eV (PAW, Γ point, dipole correction) then relaxed it for up to 12 steps, towards 0.12 eV/Å. Atoms tagged 0 stayed where the potentials put them, and those tagged 2 moved as one body. The undoped stacks' and crystalline oxides' values were calculated beforehand in the DFT code, with the same PAW files. A threshold shift is the vacuum step of a blank, which is the same stack with a layer of HfO₂, less this stack's.", "check_against_measurements": "This method missed its check: for six elements, differences between mean shifts were 0.32 V off, where 0.25 was allowed and predicting no change gives 0.44. That supports a large change's direction, and not its size. The other quantities are unchecked. No measured shift was compared for Ac. No measured shift was compared for Ga.", "limits": "There is no silicon channel, gate metal or fixed charge, and the layer was put at the interface by hand. The potentials have no explicit long-range electrostatics. PET-MAD's energies favour large dipoles more than r²SCAN's do, so it probably exaggerates differences between layers. The slab's free faces can set its gap. The melt's height is fixed by an assumed volume for each oxide, which the added thickness mostly repeats.", "note": "This is one small glass. Its step scatters from glass to glass by 0.6 to 1.2 V, depending on the layer, so only the mean of many is a prediction. A state's shares are as the DFT code divides it among the atoms, and another division would give other shares.", "zero_of_the_shifts": "The blank only adds HfO₂ to HfO₂, which should shift nothing, yet its vacuum step lies 0.26 ± 0.05 V from that of the stack with no layer, for an unknown cause. So the zero of these shifts is unsure by about that much, and those from the blank were mostly more negative than the measured ones.", "threshold_shift_of_all_cells_V": {"mean": -0.491, "standard_error": 0.072, "cells": 126, "mean_from_the_stack_with_no_layer": -0.238}, "r2SCAN": {"vacuum_step_hafnia_less_silica_eV": -0.394, "slab_gap_eV": 4.149, "highest_filled_state_shares": {"O": 0.96, "Si": 0.0, "Hf": 0.04, "Ga": 0.0, "Ac": 0.0}, "lowest_empty_state_shares": {"O": 0.68, "Si": 0.11, "Hf": 0.07, "Ga": 0.04, "Ac": 0.09}, "threshold_shift_V": -1.131, "largest_force_left_eV_per_angstrom": 0.595, "dopants": {"Ac": {"effective_coordination_number": 5.67, "oxygen_bond_angstrom": 2.556, "share_of_its_oxygens_on_Si": 0.36, "share_of_its_oxygens_on_Hf": 0.56}, "Ga": {"effective_coordination_number": 4.4, "oxygen_bond_angstrom": 1.89, "share_of_its_oxygens_on_Si": 0.14, "share_of_its_oxygens_on_Hf": 0.57}}, "Si_O_Si_bridges": 44, "oxygens_on_one_Si": 8, "O_O_bonds": 0}, "structure_from_the_learned_potentials": {"cell_angstrom": [10.5, 10.5, 29.0], "elements": "O Si Si O O O Si O O O O Si O Si Si O Si Si O O O Si Si O O O O O O O O O Si O O O Si Si O O O Si O O O O Si O Si O Si O O O O Si O O Si Si O O Si Si O O Si O Si O O O Hf O O Hf O O Hf O O O Hf Hf Hf O O Hf O O Hf O O Hf O O O Hf O O O O O O Hf Hf O O O O O O O O O O O Hf Hf O O O O O O Hf Hf O O Hf O O Hf Hf Hf O O O O Hf O Hf Hf Hf O O Ga O O O Ac Ac O Ac O Ac Ac Ac Ga O O O O O", "tags": "11011110011110101111101110110111100101000000001100000110011111001001000012212211222112212211122211111112211121121222122111212212221122222111122111111111111111111111", "positions_angstrom": [[1.758, 2.62, 9.347], [1.752, 8.024, 9.252], [0.545, 3.571, 8.699], [8.306, 0.891, 13.015], [10.265, 4.34, 9.913], [9.041, 3.003, 11.828], [7.963, 6.882, 12.457], [4.433, 6.752, 5.113], [5.133, 9.379, 5.608], [8.332, 9.178, 9.95], [4.839, 5.591, 9.375], [9.318, 7.977, 10.353], [8.368, 5.427, 11.828], [8.955, 9.348, 6.749], [5.805, 8.98, 11.879], [5.259, 4.156, 5.168], [2.783, 8.412, 12.016], [7.483, 0.049, 14.139], [2.574, 7.013, 12.79], [4.444, 1.625, 9.738], [8.836, 6.668, 9.533], [8.358, 6.497, 8.003], [1.822, 0.539, 12.661], [3.665, 5.003, 14.345], [3.308, 3.367, 11.446], [4.256, 7.725, 7.55], [0.373, 8.126, 10.068], [9.145, 7.861, 11.968], [6.817, 6.023, 7.926], [6.563, 9.6, 13.164], [1.673, 9.439, 12.641], [4.017, 9.167, 19.678], [5.654, 0.562, 9.351], [9.848, 2.943, 7.725], [9.446, 10.3, 7.963], [4.298, 8.84, 12.47], [4.066, 5.213, 5.547], [2.994, 2.195, 10.368], [5.896, 3.523, 7.579], [5.955, 1.586, 5.653], [10.474, 4.151, 5.436], [6.244, 3.152, 6.033], [1.408, 8.662, 7.786], [2.59, 8.597, 5.545], [10.284, 9.016, 5.824], [8.441, 7.936, 7.323], [9.679, 4.443, 11.453], [9.596, 0.829, 10.522], [6.064, 0.06, 6.267], [7.864, 3.404, 5.846], [1.165, 8.214, 6.253], [2.559, 4.74, 5.099], [1.379, 4.453, 7.602], [7.253, 0.994, 9.338], [2.614, 1.091, 13.955], [1.242, 4.994, 6.05], [0.971, 6.608, 6.082], [2.418, 6.556, 9.023], [9.406, 1.469, 12.009], [8.655, 0.16, 9.371], [5.663, 9.846, 10.502], [6.707, 4.134, 9.99], [9.262, 3.897, 6.511], [3.867, 6.323, 8.34], [2.426, 0.938, 11.231], [5.434, 0.229, 7.767], [4.122, 8.143, 5.952], [2.787, 8.598, 10.39], [6.134, 4.733, 8.64], [9.126, 5.378, 7.153], [7.634, 10.082, 6.11], [3.843, 5.244, 7.146], [3.737, 2.454, 18.526], [5.599, 7.749, 22.084], [5.598, 10.472, 21.891], [10.24, 4.548, 16.49], [9.098, 7.748, 22.083], [7.35, 5.262, 23.846], [3.783, 7.562, 18.302], [7.489, 6.286, 20.277], [9.101, 10.472, 21.891], [0.348, 2.822, 23.896], [9.098, 3.969, 23.472], [9.001, 10.355, 19.728], [9.021, 4.927, 19.707], [3.848, 5.263, 23.846], [9.097, 2.498, 22.083], [2.495, 6.858, 14.853], [3.848, 8.071, 23.898], [7.348, 2.821, 23.901], [0.432, 2.353, 18.567], [0.382, 4.736, 12.443], [2.006, 8.843, 18.157], [9.1, 9.218, 23.474], [0.349, 8.071, 23.897], [0.349, 0.013, 23.848], [6.315, 3.903, 13.628], [2.091, 5.004, 19.81], [4.611, 3.304, 16.85], [5.584, 6.599, 18.372], [8.513, 9.746, 15.087], [9.512, 5.993, 17.962], [8.774, 4.086, 15.352], [0.348, 5.263, 23.846], [2.099, 3.968, 23.472], [0.396, 7.578, 18.602], [9.704, 8.514, 17.277], [6.465, 5.287, 16.164], [7.348, 0.011, 23.848], [2.17, 1.014, 18.1], [7.087, 3.992, 19.171], [9.1, 5.222, 21.888], [3.792, 1.162, 20.21], [2.099, 10.471, 21.891], [5.599, 5.223, 21.89], [5.599, 2.498, 22.085], [7.368, 1.08, 20.241], [5.599, 3.969, 23.473], [7.348, 6.634, 22.372], [0.58, 2.747, 16.27], [2.052, 3.596, 18.291], [0.28, 6.354, 20.25], [2.099, 2.497, 22.083], [1.001, 5.639, 15.33], [3.849, 2.822, 23.899], [3.848, 1.382, 22.374], [5.707, 5.281, 19.825], [7.349, 8.07, 23.9], [2.098, 5.222, 21.89], [2.099, 9.218, 23.473], [0.295, 3.839, 20.031], [3.748, 6.446, 20.192], [0.348, 6.633, 22.372], [5.6, 9.219, 23.474], [0.347, 1.383, 22.373], [2.098, 7.749, 22.081], [3.848, 0.012, 23.849], [0.432, 1.119, 20.201], [4.054, 3.95, 19.784], [2.134, 10.199, 19.738], [5.332, 1.093, 18.072], [7.348, 1.383, 22.374], [3.848, 6.634, 22.372], [5.671, 10.405, 19.698], [6.455, 0.834, 15.134], [9.485, 0.825, 18.007], [4.654, 4.939, 15.943], [7.34, 9.3, 19.087], [7.737, 6.71, 14.04], [3.783, 6.554, 16.383], [1.814, 3.58, 13.787], [5.296, 4.71, 11.8], [2.271, 8.767, 15.345], [7.294, 7.75, 17.066], [9.31, 3.503, 18.07], [7.169, 2.623, 17.106], [4.208, 10.468, 15.743], [0.151, 10.205, 16.053], [7.369, 4.956, 14.577], [0.181, 9.13, 19.89], [1.992, 6.319, 18.28], [0.344, 1.278, 12.813], [5.056, 8.851, 17.102], [6.522, 7.454, 11.757]]}, "structure_after_r2SCAN": {"cell_angstrom": [10.5, 10.5, 29.0], "elements": "O Si Si O O O Si O O O O Si O Si Si O Si Si O O O Si Si O O O O O O O O O Si O O O Si Si O O O Si O O O O Si O Si O Si O O O O Si O O Si Si O O Si Si O O Si O Si O O O Hf O O Hf O O Hf O O O Hf Hf Hf O O Hf O O Hf O O Hf O O O Hf O O O O O O Hf Hf O O O O O O O O O O O Hf Hf O O O O O O Hf Hf O O Hf O O Hf Hf Hf O O O O Hf O Hf Hf Hf O O Ga O O O Ac Ac O Ac O Ac Ac Ac Ga O O O O O", "tags": "11011110011110101111101110110111100101000000001100000110011111001001000012212211222112212211122211111112211121121222122111212212221122222111122111111111111111111111", "positions_angstrom": [[1.757, 2.598, 9.289], [1.798, 8.021, 9.23], [0.545, 3.571, 8.699], [8.38, 0.788, 12.582], [10.236, 4.355, 9.86], [9.345, 3.074, 11.952], [7.991, 6.886, 12.416], [4.433, 6.752, 5.113], [5.133, 9.379, 5.608], [8.472, 9.308, 10.048], [4.846, 5.61, 9.36], [9.392, 8.029, 10.362], [8.36, 5.409, 11.816], [8.955, 9.348, 6.749], [5.908, 9.038, 11.826], [5.259, 4.156, 5.168], [2.973, 8.396, 11.876], [7.799, 0.042, 13.885], [3.044, 6.913, 12.479], [4.502, 1.652, 9.665], [8.86, 6.746, 9.519], [8.358, 6.497, 8.003], [1.919, 0.408, 12.466], [3.762, 4.763, 13.972], [3.295, 3.308, 11.342], [4.256, 7.725, 7.55], [0.455, 8.145, 10.092], [9.192, 7.846, 11.958], [6.817, 6.023, 7.926], [6.646, 9.637, 13.136], [1.738, 9.3, 12.468], [4.486, 9.102, 19.215], [5.714, 0.601, 9.321], [9.848, 2.943, 7.725], [9.446, 10.3, 7.963], [4.384, 9.052, 12.382], [4.066, 5.213, 5.547], [3.024, 2.153, 10.261], [5.896, 3.523, 7.579], [5.955, 1.586, 5.653], [10.474, 4.151, 5.436], [6.244, 3.152, 6.033], [1.408, 8.662, 7.786], [2.59, 8.597, 5.545], [10.284, 9.016, 5.824], [8.441, 7.936, 7.323], [9.764, 4.559, 11.428], [9.731, 1.078, 10.278], [6.064, 0.06, 6.267], [7.864, 3.404, 5.846], [1.165, 8.214, 6.253], [2.559, 4.74, 5.099], [1.379, 4.453, 7.602], [7.299, 1.05, 9.268], [2.689, 0.952, 13.764], [1.242, 4.994, 6.05], [0.971, 6.608, 6.082], [2.398, 6.529, 8.984], [9.567, 1.512, 11.83], [8.71, 0.248, 9.34], [5.787, 9.88, 10.437], [6.704, 4.141, 9.982], [9.262, 3.897, 6.511], [3.867, 6.323, 8.34], [2.499, 0.82, 11.032], [5.434, 0.229, 7.767], [4.122, 8.143, 5.952], [2.94, 8.596, 10.248], [6.134, 4.733, 8.64], [9.126, 5.378, 7.153], [7.634, 10.082, 6.11], [3.843, 5.244, 7.146], [4.161, 2.357, 18.048], [6.077, 7.7, 21.617], [6.075, 10.424, 21.423], [10.579, 4.579, 16.149], [9.576, 7.7, 21.615], [7.828, 5.214, 23.378], [4.269, 7.526, 17.765], [7.967, 6.297, 19.833], [9.579, 10.423, 21.424], [0.826, 2.773, 23.428], [9.576, 3.921, 23.005], [9.473, 10.284, 19.249], [9.455, 4.886, 19.3], [4.325, 5.214, 23.378], [9.574, 2.449, 21.615], [2.931, 6.702, 14.585], [4.325, 8.023, 23.43], [7.826, 2.772, 23.433], [0.868, 2.332, 18.134], [0.499, 5.072, 12.255], [2.464, 8.787, 17.74], [9.578, 9.17, 23.007], [0.827, 8.022, 23.43], [0.827, -0.035, 23.38], [6.276, 4.076, 13.732], [2.575, 4.983, 19.321], [4.882, 2.942, 16.239], [6.068, 6.675, 17.995], [8.892, 9.696, 14.673], [9.913, 5.995, 17.566], [9.285, 4.096, 14.812], [0.825, 5.215, 23.378], [2.577, 3.92, 23.004], [0.865, 7.549, 18.172], [10.136, 8.525, 16.932], [6.92, 4.886, 16.124], [7.826, -0.037, 23.38], [2.587, 0.942, 17.628], [7.593, 3.932, 18.939], [9.578, 5.174, 21.42], [4.224, 1.112, 19.764], [2.577, 10.423, 21.423], [6.077, 5.174, 21.422], [6.077, 2.449, 21.618], [7.854, 1.028, 19.77], [6.077, 3.921, 23.005], [7.826, 6.585, 21.904], [0.961, 2.786, 15.888], [2.509, 3.529, 17.88], [0.806, 6.323, 19.801], [2.577, 2.449, 21.615], [1.32, 5.682, 15.041], [4.326, 2.773, 23.431], [4.326, 1.334, 21.906], [6.182, 5.274, 19.365], [7.827, 8.022, 23.432], [2.575, 5.174, 21.422], [2.577, 9.17, 23.006], [0.763, 3.818, 19.588], [4.201, 6.383, 19.733], [0.825, 6.584, 21.904], [6.077, 9.171, 23.007], [0.825, 1.334, 21.905], [2.576, 7.701, 21.614], [4.326, -0.036, 23.381], [0.894, 1.079, 19.751], [4.604, 3.924, 19.177], [2.601, 10.147, 19.282], [5.775, 0.983, 17.69], [7.825, 1.335, 21.906], [4.326, 6.585, 21.904], [6.139, 10.298, 19.274], [6.939, 0.955, 14.884], [9.926, 0.811, 17.562], [5.129, 4.58, 15.355], [7.797, 9.246, 18.652], [7.786, 6.711, 14.0], [4.402, 6.323, 15.894], [1.783, 3.514, 13.524], [5.168, 4.801, 11.788], [2.707, 8.604, 15.02], [7.749, 7.706, 16.624], [9.726, 3.485, 17.691], [7.61, 2.47, 16.901], [4.617, 10.534, 15.324], [0.668, 10.128, 15.614], [7.716, 4.874, 14.45], [0.657, 9.083, 19.483], [2.454, 6.265, 17.755], [0.445, 1.138, 12.636], [5.448, 8.799, 16.586], [6.561, 7.49, 11.719]]}, "run_times": ["melt and quench of 2 cells with the learned potential PET-MAD, 64 runs (164 atoms): 3,773 to 7,438 s each on 4 vCPUs (AMD EPYC).", "r²SCAN relaxation, 128 runs (164 atoms): 340 to 8,489 s each on 16 vCPUs (AMD EPYC, Intel Xeon).", "HSE06 single point, 4 runs (164 atoms): 819 to 1,460 s each on 16 vCPUs (AMD EPYC)."]}